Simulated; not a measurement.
{"formula": "Li2GeSeS2", "space_group": "Cmc2_1", "property": "band gap", "method": {"name": "HSE06, without phonons or spin–orbit coupling, but for the values that name the coupling", "program": "dft", "known_error": "In our tests on 150 semiconductors to which it gave 1 to 4 eV, HSE06 missed the measured gap by 0.3 eV on average, and was up to about 1 eV too narrow in ionic ones."}, "notes": ["HSE06's band edges were sought on its k-mesh, at points where the ground state's bands lie at or near their edges, and where its own levels pointed to a narrower gap. So a place that symmetry doesn't fix is usually taken from those bands, and is only rough.", "Coordinates of k are in the reciprocal axes of the conventional cell."], "values": {"band_gap_eV": 3.22, "gap_type": "indirect", "valence_top_at": "Γ", "conduction_bottom_at": "near k = (0, 0.66, 0.32)", "least_direct_gap_eV": 3.49, "least_direct_gap_at": "near k = (1, 0.28, 0.29)", "band_gap_with_spin_orbit_eV": 3.19}, "structure": {"cell": {"a": 11.779, "b": 6.89, "c": 6.373}, "sites": [["Li", "8b", 0.1749, 0.147, 0], ["Ge", "4a", 0, 0.3264, 0.4666], ["Se", "4a", 0, 0.3407, 0.8505], ["S", "8b", 0.1569, 0.1846, 0.3755]], "relaxed_in": "r²SCAN", "starting_structure": "a calculated one, made by putting other elements into a structure from the Materials Project or the Crystallography Open Database and relaxing it with the learned potential PET-OMat"}, "ground_state": {"method": "r²SCAN", "program": "dft", "energy_above_hull_meV_per_atom": 0, "band_gap_eV": 2.59, "magnetic_order": "none"}, "notes_on_the_results": {"notes": ["The gap with spin–orbit coupling is HSE06's, less the 0.03 eV that the coupling takes from the gap in r²SCAN on this structure."]}, "run_times": {"this_property": ["HSE06 single point with band energies (12 atoms, 36 k-points, bands at 5 k-points): 18 s on 16 vCPUs (AMD EPYC).", "r²SCAN+SOC single point with band energies (12 atoms, 36 k-points, with a search for the band edges over many further k-points): 29 s on 16 vCPUs (AMD EPYC).", "Together these used 13 vCPU-minutes.", "Of these, the runs added for a study of the band edges with spin–orbit coupling (methods run: r²SCAN+SOC) used 7.7 vCPU-minutes.", "A calculation may also rest on runs that weren't added for it."]}}